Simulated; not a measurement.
{"formula": "Sr2NiHfS5", "space_group": "Cmc2_1", "property": "magnetic ordering temperature, exchange couplings and magnons", "method": {"name": "r²SCAN linear response, with a classical Monte Carlo", "program": "The DFT code and UppASD 6.0.2", "known_error": "On insulators it came within a fifth of the measured ordering temperature for 10 of 16 in our first test, but within a quarter for only 3 of 11 in a second, where it gave 0.5 to 5 times the measured one."}, "notes": ["The spins are turned slightly, with all the electrons free to relax, and the energy is mapped on E = −Σ J e·e over pairs of unit vectors, so a positive J favours parallel spins.", "The magnons are from linear spin-wave theory without anisotropy.", "The response is on a k-mesh of 40 points, with 372 empty bands and a smearing of 0.05 eV.", "The Curie–Weiss temperature is much rougher than an ordering temperature, and can have the wrong sign where couplings compete.", "A coupling's neighbours are the number of such pairs that an atom of its first site has, on average.", "With the same couplings, quantum spins S would have mean-field and Curie–Weiss temperatures (S + 1)/S times as large as these classical ones.", "For Cr, Mn, Fe and Ni, r²SCAN's couplings are about 1.1 to 1.7 times too strong (judging by Alaei et al., arXiv:2504.15764). Classical spins order too low, which partly hides that in the temperature.", "The values leave out spin–orbit coupling.", "The remaining notes are on the crystal's structure and ground state.", "r²SCAN's large moments can open a gap in a chalcogenide or pnictide of Fe, Co or Ni that is really a metal, as FeSe is, though a real gap may also be over twice as wide.", "r²SCAN can choose the wrong magnetic order, or give one to a crystal that really has none."], "caution": "Some of these results are doubtful; see the notes after them.", "values": {"neel_temperature_K": 66, "mean_field_temperature_K": 221, "curie_weiss_temperature_K": -173, "model_keeps_the_order": true, "magnon_bandwidth_meV": 69, "fastest_magnon_speed_km_per_s": 38, "slowest_magnon_speed_km_per_s": 2.2, "mean_spins_with_what_they_induce_μB": {"Ni": 1.82}, "chief_couplings": [{"pair": "Ni–Ni", "distance_Å": 3.93, "neighbours": 2, "spins": "opposed", "J_meV": -23.9}, {"pair": "Ni–Ni", "distance_Å": 6.44, "neighbours": 2, "spins": "parallel", "J_meV": 1.5}, {"pair": "Ni–Ni", "distance_Å": 7.54, "neighbours": 4, "spins": "opposed", "J_meV": -0.8}, {"pair": "Ni–Ni", "distance_Å": 7.85, "neighbours": 2, "spins": "parallel", "J_meV": 1.4}, {"pair": "Ni–Ni", "distance_Å": 10.57, "neighbours": 4, "spins": "half opposed", "J_meV": -0.06}]}, "structure": {"cell": {"a": 3.927, "b": 16.965, "c": 12.14}, "sites": [["Sr", "4a", 0, 0.1196, 0], ["Sr", "4a", 0, 0.1135, 0.3606], ["Ni", "4a", 0, 0.437, 0.1149], ["Hf", "4a", 0, 0.2007, 0.6956], ["S", "4a", 0, 0.0498, 0.7004], ["S", "4a", 0, 0.295, 0.3355], ["S", "4a", 0, 0.3076, 0.0526], ["S", "4a", 0, 0.3469, 0.6821], ["S", "4a", 0, 0.4974, 0.95]], "relaxed_in": "r²SCAN", "starting_structure": "a calculated one from the Alexandria database"}, "ground_state": {"method": "r²SCAN", "program": "dft", "energy_above_hull_meV_per_atom": 52, "magnetic_order": "antiferromagnetic"}, "notes_on_the_results": {"notes": ["In this calculation it is an insulator, with a gap of 0.36 eV. That is judged on a k-mesh, between whose points so narrow a gap may close.", "All of one atom's couplings add up to: Ni +57.2 meV. In such a sum each counts as positive where it favours this order. The model fades them out between 7 and 14 Å, and each sum is of the faded ones, though the chief couplings are given whole. In the model, parallel spins lie 51 meV per spin above this order, with the structure held.", "In the model this order is stable against every small turn, so no spiral, canting or other order lies lower.", "In one direction its order has next to no stiffness, since its layers or chains are hardly coupled or since couplings cancel, and a lone layer or chain of such spins never quite orders. So the Monte Carlo's figure is only an estimate: the temperature at which the order spreads across the finite sample that was simulated, or across one of its layers. Whether and where the real crystal orders would depend on its anisotropy and on quantum fluctuations, which are left out."]}, "run_times": {"this_property": ["r²SCAN single point (36 atoms, 24 k-points, spin-polarised, light settings): 35 s on 16 vCPUs (AMD EPYC).", "r²SCAN single point with exchange couplings (36 atoms, 40 k-points, spin-polarised): 11 min on 32 vCPUs (AMD EPYC).", "UppASD, classical Heisenberg Monte Carlo temperature scan with the model's ground state and spin waves (4 spins and 116 couplings per cell, supercells of some thousands of spins): 34 s on 16 vCPUs (AMD EPYC).", "Together these used 6.0 vCPU-hours."]}}